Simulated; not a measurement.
{"formula": "IrAsTe", "space_group": "P2_13", "property": "relaxed structure and formation energy", "method": {"name": "r²SCAN", "program": "our DFT code", "known_error": "On compounds other than oxides and halides in our tests, it missed measured formation enthalpies by 0.06 eV per atom and volumes by 1.6% on average. Its competing phases and elements may have used any of our builds. Put on one zero, their energies agreed within 0.13 meV per atom in nine of ten, but about one magnetic run in fifty ended in another state."}, "notes": ["A learned potential took the relaxation's first steps, and DFT finished it. No distortion of lower symmetry was looked for, except any that an order of spins or orbitals brings, so the crystal may be unstable against one.", "The values with spin–orbit coupling rest on a further run, with no atom moved. All the others leave it out. In our tests on six compounds, our DFT code and VASP differed by 0.01 eV per atom on average in the coupling's effect on the formation energy.", "The hull is built from a list of measured and predicted phases of these elements, in the same method. Most of those were relaxed by a learned potential and then loosely by DFT, which in a few left the potential's cell as it was.", "In our tests the cohesive energies of 22 transition metals missed by 0.4 eV per atom on average, and a compound carries its elements' errors in proportion.", "The formation energy is relative to fcc Ir, black As (not its usual form) and trigonal Te.", "The relaxed crystal is itself among the listed phases, one from the Materials Project."], "caution": "Some of these results are doubtful; see the notes after them.", "values": {"formation_energy_eV_per_atom": -0.503, "energy_above_hull_meV_per_atom": 0, "cohesive_energy_eV_per_atom": 4.59, "band_gap_eV": 1.08, "gap_is_direct": false, "least_direct_gap_eV": 1.62, "density_g_per_cm3": 10.98, "volume_Å3_per_atom": 19.9, "magnetic_order": "none", "formation_energy_with_spin_orbit_eV_per_atom": -0.486, "band_gap_with_spin_orbit_eV": 1.03, "least_direct_gap_with_spin_orbit_eV": 1.54, "dimensions_of_bonding": 3, "is_polar": false, "nearest_neighbours_Å": {"Ir–As": 2.52, "As–Te": 2.62}, "neighbours": {"Ir": "3 As at 2.52 Å and 3 Te at 2.64 Å [IrAs₃Te₃ octahedron, angles 85 to 98°]", "As": "3 Ir at 2.52 Å and 1 Te at 2.62 Å", "Te": "1 As at 2.62 Å and 3 Ir at 2.64 Å"}, "lowest_mixture_of_other_formulas": [{"formula": "IrAs2", "space_group": "P2_1/c", "share_of_atoms": 0.5, "formation_energy_eV_per_atom": -0.555, "structure_is_from": "the Materials Project"}, {"formula": "IrTe2", "space_group": "Pnma", "share_of_atoms": 0.5, "formation_energy_eV_per_atom": -0.346, "structure_is_from": "the Materials Project"}], "energy_above_that_mixture_meV_per_atom": -52}, "measured": ["Measured on IrAsTe (pyrite type, Pa-3): density 11.19 g/cm³ (298 K, X-ray density)."], "structure": {"cell": {"a": 6.204}, "sites": [["Ir", "4a", 0.0111, 0.0111, 0.0111], ["As", "4a", 0.6221, 0.6221, 0.6221], ["Te", "4a", 0.3784, 0.3784, 0.3784]], "relaxed_in": "r²SCAN", "before_relaxation": {"source": "a calculated one from the Materials Project", "space_group": "P2_13", "cell": {"a": 6.207}, "sites": [["Ir", "4a", 0.0109, 0.0109, 0.0109], ["As", "4a", 0.6223, 0.6223, 0.6223], ["Te", "4a", 0.3785, 0.3785, 0.3785]]}}, "notes_on_the_results": {"notes": ["Through its 3 As, Ir shares corners with 6 Ir (Ir–As–Ir 117°). That count leaves out Te.", "The IrTe₂ in the mixture lies 37 meV per atom below a measured form, which is in space group P-3m1 (COD 9009106).", "Another structure of this formula, one from Alexandria in space group Pca2_1, lies 1 meV per atom above the crystal, which counts as a tie, and has nearly the same volume.", "No moments survive from a start with parallel spins.", "The band gap is indirect, from a point near k = (0.38, 0, 0.35) to Γ. The least direct gap lies at a point near k = (0.23, 0.03, 0.03). Here k is in the reciprocal axes of the conventional cell.", "Without spin–orbit coupling, a narrow gap in r²SCAN of a compound of Sb, Te, Hg or Tl can be too wide as well as too narrow."]}, "run_times": {"relaxation_and_ground_state": ["The learned potential PET-MAD, first guess at the structure, which DFT may not use (12 atoms): 18 s on 4 vCPUs (AMD EPYC).", "Our DFT code, r²SCAN single point, 3 runs (12 atoms): from 6 s (32 k-points) to 16 s (250 k-points) on 4 vCPUs (AMD EPYC), summing to 37 s.", "Our DFT code, r²SCAN relaxation (12 atoms, 54 k-points, 5 steps): 16 s on 4 vCPUs (AMD EPYC).", "Our DFT code, r²SCAN single point with band energies, 4 runs (12 atoms, 54 k-points): from 11 s (bands at 15 k-points) to 20 s (bands at 32 k-points) on 4 vCPUs (AMD EPYC), summing to 57 s.", "Our DFT code, r²SCAN+SOC single point with band energies, 2 runs (12 atoms, 32 k-points, bands at 11 k-points): 12 to 16 s each on 16 vCPUs (AMD EPYC).", "Together these used 16 vCPU-minutes."]}}